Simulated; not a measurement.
{"material": "amorphous Hf₀.₉Mg₀.₁O₁.₆₃N₀.₁₈ on 4H-SiC", "family": "amorphous insulators on GaN and silicon carbide", "design": {"channel": "4H-SiC", "host": "Hf", "guest": "Mg", "share": 0.1, "nitrogen": 0.1}, "what": "one periodic stack of amorphous Hf₀.₉Mg₀.₁O₁.₆₃N₀.₁₈ and 4H-SiC(0001), with two interfaces", "formula": "Hf31Mg3C120H24N8O65Si120", "method": "Quenched from the melt with the learned potential PET-MAD, and partly relaxed in r²SCAN with the channel's inner planes held. The barriers use this stack's line-up, HSE06 edges for the channel, and dielectric-dependent PBE0 edges for the vibrating glass. The channel is two mirrored halves, whose backs are capped with hydrogen and face each other across a gap.", "check_against_measurements": {"summary": "Barriers for holes were compared with 18 photoemission values from three groups, mostly of simple oxides on GaN. A change of insulator within one group's values was 0.63 eV off, against 1.03 eV for predicting no change, but among the metal oxides alone it was hardly better than predicting no change. Barriers for electrons failed the same check (1.6 eV off, no better than no change), and oxynitrides, the interface's own dipole and the other properties are unchecked.", "properties": {"barrier for holes": {"bar": "missed, with an error in a change of 0.63 eV, where 0.5 was allowed and predicting no change gives 1.03", "least_change_taken_as_resolved": "0.65 eV"}}, "failed": {"barrier for electrons": "an error in a change of 1.63 eV, against a bar of 0.50 and 1.60 for predicting no change"}}, "known_limit": "Against 12 measured cases on GaN and SiC, ten of this method's conduction edges were within about 0.8 eV, as often high as low. MgO's was about 3 eV too low, and that of an oxide of Al and Ti 1.5 eV too high. So a change in the barrier for electrons between insulators was no better than predicting none.", "caveats": ["By our own rule, a cell is partly crystallised if its cations' strongest Bragg peak is over half a perfect crystal's. Glassy ones have 0.15 to 0.4 of it, and some lie between.", "The hybrid's gaps of these glasses can miss those of real films by about 2 eV either way. Silica's is 9.9 eV against a measured 8.9 (Afanas'ev and Stesmans, 2000), and MgO's barriers on GaN are 2.3 eV for holes and 0.1 for electrons, against a measured 1.2 and 2.8 (Supardan and colleagues, 2019)."], "against_photoemission": "This very pair wasn't compared. In the check's HfO₂ on 4H-SiC, the insulator's conduction edge over the channel's valence edge is 0.23 eV above one group's measured value, and the barrier for holes is 0.57 eV above one group's measured value. Nitrogen moves the valence edge, and this design may miss by another amount.", "quench_ps": 13.8, "partly_crystallised": false, "strongest_bragg_peak_of_the_cations": 0.428, "barriers_ev": {"electrons": 0.869, "holes": 1.448}, "r2scan_gap_at_one_k_point_ev": 3.09, "largest_force_left_ev_angstrom": 0.048, "structure_from_learned_potential": {"lattice_angstrom": [[9.228, 5.328, 0.0], [-9.228, 5.328, 0.0], [0.0, 0.0, 43.636]], "sites_fractional": [["Si", 0.9957, 0.499, 0.6295], ["Si", 0.1683, 0.8372, 0.6287], ["Si", 0.0028, 0.0066, 0.6281], ["Si", 0.169, 0.339, 0.6295], ["Si", 0.3381, 0.6701, 0.6287], ["Si", 0.3346, 0.1696, 0.6273], ["Si", 0.5024, 0.5014, 0.6287], ["Si", 0.6689, 0.8325, 0.6264], ["Si", 0.5029, 0.0017, 0.6279], ["Si", 0.6676, 0.3364, 0.6274], ["Si", 0.8363, 0.6703, 0.6269], ["Si", 0.8309, 0.1675, 0.6273], ["C", 0.1668, 0.6675, 0.6158], ["C", 0.3355, 0.0021, 0.614], ["C", 0.1685, 0.1715, 0.6139], ["C", 0.3356, 0.5022, 0.6141], ["C", 0.5024, 0.8352, 0.6132], ["C", 0.5008, 0.3353, 0.6136], ["C", 0.6675, 0.6664, 0.6129], ["C", 0.8348, 0.0021, 0.6136], ["C", 0.6671, 0.1695, 0.6133], ["C", 0.8338, 0.5022, 0.6132], ["C", 0.0027, 0.8388, 0.6139], ["C", 0.0, 0.3347, 0.6144], ["Si", 0.1664, 0.6665, 0.5712], ["Si", 0.3335, 0.0002, 0.5705], ["Si", 0.1669, 0.1678, 0.5704], ["Si", 0.3337, 0.5002, 0.5707], ["Si", 0.5001, 0.8333, 0.5702], ["Si", 0.5, 0.3338, 0.5703], ["Si", 0.6662, 0.6661, 0.57], ["Si", 0.8338, 0.0004, 0.5702], ["Si", 0.6667, 0.1671, 0.5702], ["Si", 0.8335, 0.5002, 0.5702], ["Si", 0.0006, 0.8346, 0.5704], ["Si", 0.0001, 0.3337, 0.5707], ["C", 0.1667, 0.5, 0.556], ["C", 0.3333, 0.8333, 0.556], ["C", 0.1667, 1.0, 0.556], ["C", 0.3333, 0.3333, 0.556], ["C", 0.5, 0.6667, 0.556], ["C", 0.5, 0.1667, 0.556], ["C", 0.6667, 0.5, 0.556], ["C", 0.8333, 0.8333, 0.556], ["C", 0.6667, 1.0, 0.556], ["C", 0.8333, 0.3333, 0.556], ["C", 0.0, 0.6667, 0.556], ["C", 0.0, 0.1667, 0.556], ["Si", 0.1667, 0.5, 0.5126], ["Si", 0.3333, 0.8333, 0.5126], ["Si", 0.1667, 1.0, 0.5126], ["Si", 0.3333, 0.3333, 0.5126], ["Si", 0.5, 0.6667, 0.5126], ["Si", 0.5, 0.1667, 0.5126], ["Si", 0.6667, 0.5, 0.5126], ["Si", 0.8333, 0.8333, 0.5126], ["Si", 0.6667, 1.0, 0.5126], ["Si", 0.8333, 0.3333, 0.5126], ["Si", 0.0, 0.6667, 0.5126], ["Si", 0.0, 0.1667, 0.5126], ["C", 0.1667, 0.6667, 0.4982], ["C", 0.3333, 0.0, 0.4982], ["C", 0.1667, 0.1667, 0.4982], ["C", 0.3333, 0.5, 0.4982], ["C", 0.5, 0.8333, 0.4982], ["C", 0.5, 0.3333, 0.4982], ["C", 0.6667, 0.6667, 0.4982], ["C", 0.8333, 0.0, 0.4982], ["C", 0.6667, 0.1667, 0.4982], ["C", 0.8333, 0.5, 0.4982], ["C", 0.0, 0.8333, 0.4982], ["C", 0.0, 0.3333, 0.4982], ["Si", 0.1667, 0.6667, 0.4549], ["Si", 0.3333, 0.0, 0.4549], ["Si", 0.1667, 0.1667, 0.4549], ["Si", 0.3333, 0.5, 0.4549], ["Si", 0.5, 0.8333, 0.4549], ["Si", 0.5, 0.3333, 0.4549], ["Si", 0.6667, 0.6667, 0.4549], ["Si", 0.8333, 0.0, 0.4549], ["Si", 0.6667, 0.1667, 0.4549], ["Si", 0.8333, 0.5, 0.4549], ["Si", 0.0, 0.8333, 0.4549], ["Si", 0.0, 0.3333, 0.4549], ["C", 1.0, 0.5, 0.4406], ["C", 0.1667, 0.8333, 0.4406], ["C", 0.0, 0.0, 0.4406], ["C", 0.1667, 0.3333, 0.4406], ["C", 0.3333, 0.6667, 0.4406], ["C", 0.3333, 0.1667, 0.4406], ["C", 0.5, 0.5, 0.4406], ["C", 0.6667, 0.8333, 0.4406], ["C", 0.5, 1.0, 0.4406], ["C", 0.6667, 0.3333, 0.4406], ["C", 0.8333, 0.6667, 0.4406], ["C", 0.8333, 0.1667, 0.4406], ["Si", 1.0, 0.5, 0.3972], ["Si", 0.1667, 0.8333, 0.3972], ["Si", 0.0, 0.0, 0.3972], ["Si", 0.1667, 0.3333, 0.3972], ["Si", 0.3333, 0.6667, 0.3972], ["Si", 0.3333, 0.1667, 0.3972], ["Si", 0.5, 0.5, 0.3972], ["Si", 0.6667, 0.8333, 0.3972], ["Si", 0.5, 1.0, 0.3972], ["Si", 0.6667, 0.3333, 0.3972], ["Si", 0.8333, 0.6667, 0.3972], ["Si", 0.8333, 0.1667, 0.3972], ["C", 0.1667, 0.6667, 0.3828], ["C", 0.3333, 0.0, 0.3828], ["C", 0.1667, 0.1667, 0.3828], ["C", 0.3333, 0.5, 0.3828], ["C", 0.5, 0.8333, 0.3828], ["C", 0.5, 0.3333, 0.3828], ["C", 0.6667, 0.6667, 0.3828], ["C", 0.8333, 0.0, 0.3828], ["C", 0.6667, 0.1667, 0.3828], ["C", 0.8333, 0.5, 0.3828], ["C", 0.0, 0.8333, 0.3828], ["C", 0.0, 0.3333, 0.3828], ["H", 0.1667, 0.6667, 0.3582], ["H", 0.3333, 0.0, 0.3582], ["H", 0.1667, 0.1667, 0.3582], ["H", 0.3333, 0.5, 0.3582], ["H", 0.5, 0.8333, 0.3582], ["H", 0.5, 0.3333, 0.3582], ["H", 0.6667, 0.6667, 0.3582], ["H", 0.8333, 0.0, 0.3582], ["H", 0.6667, 0.1667, 0.3582], ["H", 0.8333, 0.5, 0.3582], ["H", 0.0, 0.8333, 0.3582], ["H", 0.0, 0.3333, 0.3582], ["Si", 0.9921, 0.5005, 0.0009], ["Si", 0.1651, 0.8425, 0.9969], ["Si", 0.9941, 0.0016, 1.0], ["Si", 0.1631, 0.3369, 0.0006], ["Si", 0.3261, 0.6659, 0.9985], ["Si", 0.3293, 0.1711, 1.0], ["Si", 0.5006, 0.505, 0.0023], ["Si", 0.6651, 0.8328, 0.9985], ["Si", 0.4969, 0.9991, 0.999], ["Si", 0.6599, 0.3318, 0.0008], ["Si", 0.8276, 0.6629, 0.9995], ["Si", 0.8308, 0.1688, 0.0004], ["C", 0.1623, 0.671, 0.0127], ["C", 0.3316, 0.004, 0.0134], ["C", 0.1615, 0.1682, 0.0141], ["C", 0.3303, 0.5027, 0.0142], ["C", 0.4957, 0.8309, 0.013], ["C", 0.4952, 0.3345, 0.015], ["C", 0.6667, 0.6693, 0.015], ["C", 0.8295, 0.0007, 0.0144], ["C", 0.6626, 0.1657, 0.0141], ["C", 0.8277, 0.4992, 0.0151], ["C", 0.9961, 0.834, 0.0125], ["C", 0.9977, 0.3363, 0.0146], ["Si", 0.1663, 0.6682, 0.057], ["Si", 0.333, 0.0005, 0.0571], ["Si", 0.1656, 0.1667, 0.0577], ["Si", 0.3328, 0.501, 0.0578], ["Si", 0.4991, 0.8325, 0.057], ["Si", 0.4991, 0.3331, 0.0581], ["Si", 0.6672, 0.6676, 0.0579], ["Si", 0.8325, 0.9998, 0.0576], ["Si", 0.6657, 0.1661, 0.0575], ["Si", 0.8324, 0.5, 0.058], ["Si", 0.9994, 0.8333, 0.057], ["Si", 0.9997, 0.3338, 0.0579], ["C", 0.1667, 0.5, 0.072], ["C", 0.3333, 0.8333, 0.072], ["C", 0.1667, 1.0, 0.072], ["C", 0.3333, 0.3333, 0.072], ["C", 0.5, 0.6667, 0.072], ["C", 0.5, 0.1667, 0.072], ["C", 0.6667, 0.5, 0.072], ["C", 0.8333, 0.8333, 0.072], ["C", 0.6667, 1.0, 0.072], ["C", 0.8333, 0.3333, 0.072], ["C", 0.0, 0.6667, 0.072], ["C", 0.0, 0.1667, 0.072], ["Si", 0.1667, 0.5, 0.1154], ["Si", 0.3333, 0.8333, 0.1154], ["Si", 0.1667, 1.0, 0.1154], ["Si", 0.3333, 0.3333, 0.1154], ["Si", 0.5, 0.6667, 0.1154], ["Si", 0.5, 0.1667, 0.1154], ["Si", 0.6667, 0.5, 0.1154], ["Si", 0.8333, 0.8333, 0.1154], ["Si", 0.6667, 1.0, 0.1154], ["Si", 0.8333, 0.3333, 0.1154], ["Si", 0.0, 0.6667, 0.1154], ["Si", 0.0, 0.1667, 0.1154], ["C", 0.1667, 0.6667, 0.1299], ["C", 0.3333, 0.0, 0.1299], ["C", 0.1667, 0.1667, 0.1299], ["C", 0.3333, 0.5, 0.1299], ["C", 0.5, 0.8333, 0.1299], ["C", 0.5, 0.3333, 0.1299], ["C", 0.6667, 0.6667, 0.1299], ["C", 0.8333, 0.0, 0.1299], ["C", 0.6667, 0.1667, 0.1299], ["C", 0.8333, 0.5, 0.1299], ["C", 0.0, 0.8333, 0.1299], ["C", 0.0, 0.3333, 0.1299], ["Si", 0.1667, 0.6667, 0.1731], ["Si", 0.3333, 0.0, 0.1731], ["Si", 0.1667, 0.1667, 0.1731], ["Si", 0.3333, 0.5, 0.1731], ["Si", 0.5, 0.8333, 0.1731], ["Si", 0.5, 0.3333, 0.1731], ["Si", 0.6667, 0.6667, 0.1731], ["Si", 0.8333, 0.0, 0.1731], ["Si", 0.6667, 0.1667, 0.1731], ["Si", 0.8333, 0.5, 0.1731], ["Si", 0.0, 0.8333, 0.1731], ["Si", 0.0, 0.3333, 0.1731], ["C", 1.0, 0.5, 0.1874], ["C", 0.1667, 0.8333, 0.1874], ["C", 0.0, 0.0, 0.1874], ["C", 0.1667, 0.3333, 0.1874], ["C", 0.3333, 0.6667, 0.1874], ["C", 0.3333, 0.1667, 0.1874], ["C", 0.5, 0.5, 0.1874], ["C", 0.6667, 0.8333, 0.1874], ["C", 0.5, 1.0, 0.1874], ["C", 0.6667, 0.3333, 0.1874], ["C", 0.8333, 0.6667, 0.1874], ["C", 0.8333, 0.1667, 0.1874], ["Si", 1.0, 0.5, 0.2308], ["Si", 0.1667, 0.8333, 0.2308], ["Si", 0.0, 0.0, 0.2308], ["Si", 0.1667, 0.3333, 0.2308], ["Si", 0.3333, 0.6667, 0.2308], ["Si", 0.3333, 0.1667, 0.2308], ["Si", 0.5, 0.5, 0.2308], ["Si", 0.6667, 0.8333, 0.2308], ["Si", 0.5, 1.0, 0.2308], ["Si", 0.6667, 0.3333, 0.2308], ["Si", 0.8333, 0.6667, 0.2308], ["Si", 0.8333, 0.1667, 0.2308], ["C", 0.1667, 0.6667, 0.2453], ["C", 0.3333, 0.0, 0.2453], ["C", 0.1667, 0.1667, 0.2453], ["C", 0.3333, 0.5, 0.2453], ["C", 0.5, 0.8333, 0.2453], ["C", 0.5, 0.3333, 0.2453], ["C", 0.6667, 0.6667, 0.2453], ["C", 0.8333, 0.0, 0.2453], ["C", 0.6667, 0.1667, 0.2453], ["C", 0.8333, 0.5, 0.2453], ["C", 0.0, 0.8333, 0.2453], ["C", 0.0, 0.3333, 0.2453], ["H", 0.1667, 0.6667, 0.2698], ["H", 0.3333, 0.0, 0.2698], ["H", 0.1667, 0.1667, 0.2698], ["H", 0.3333, 0.5, 0.2698], ["H", 0.5, 0.8333, 0.2698], ["H", 0.5, 0.3333, 0.2698], ["H", 0.6667, 0.6667, 0.2698], ["H", 0.8333, 0.0, 0.2698], ["H", 0.6667, 0.1667, 0.2698], ["H", 0.8333, 0.5, 0.2698], ["H", 0.0, 0.8333, 0.2698], ["H", 0.0, 0.3333, 0.2698], ["O", 0.9939, 0.0094, 0.9611], ["O", 0.8793, 0.169, 0.8472], ["Hf", 0.9948, 0.6909, 0.8772], ["O", 0.1693, 0.4151, 0.8417], ["O", 0.9189, 0.36, 0.9085], ["O", 0.5141, 0.5068, 0.9084], ["Hf", 0.0876, 0.5119, 0.7548], ["O", 0.6238, 0.3601, 0.8322], ["Hf", 0.1089, 0.4825, 0.9304], ["O", 0.9817, 0.8512, 0.7208], ["O", 0.3566, 0.6728, 0.666], ["O", 0.5067, 0.5131, 0.9646], ["O", 0.8024, 0.7939, 0.7669], ["Hf", 0.9889, 0.2039, 0.6937], ["O", 0.9022, 0.1064, 0.7847], ["O", 0.3328, 0.0996, 0.7209], ["O", 0.5168, 0.9983, 0.665], ["O", 0.7437, 0.8899, 0.8295], ["N", 0.2962, 0.3226, 0.7948], ["N", 0.6403, 0.2988, 0.8969], ["O", 0.3005, 0.6562, 0.9594], ["O", 0.2714, 0.1976, 0.9061], ["O", 0.6517, 0.3314, 0.9639], ["Hf", 0.2742, 0.2112, 0.7557], ["Hf", 0.73, 0.7043, 0.8108], ["O", 0.1327, 0.6562, 0.9079], ["N", 0.5265, 0.9211, 0.7862], ["N", 0.7977, 0.5898, 0.9001], ["O", 0.7037, 0.2141, 0.7855], ["O", 0.6367, 0.2277, 0.7193], ["Hf", 0.3824, 0.5215, 0.8221], ["O", 0.8189, 0.5903, 0.791], ["O", 0.5575, 0.7195, 0.7179], ["Hf", 0.1685, 0.2623, 0.8739], ["O", 0.9591, 0.5759, 0.7323], ["O", 0.3158, 0.1863, 0.9622], ["O", 0.1118, 0.6933, 0.7814], ["O", 0.0158, 0.0292, 0.6665], ["O", 0.1685, 0.8552, 0.6661], ["Hf", 0.8279, 0.4135, 0.7016], ["Mg", 0.8039, 0.4097, 0.8083], ["O", 0.5967, 0.0677, 0.8462], ["O", 0.091, 0.9706, 0.7761], ["O", 0.0552, 0.8935, 0.8937], ["Hf", 0.5405, 0.0926, 0.7569], ["O", 0.3752, 0.3453, 0.855], ["Hf", 0.6081, 0.4463, 0.8746], ["Mg", 0.0439, 0.2539, 0.8126], ["Hf", 0.7112, 0.0509, 0.8102], ["O", 0.6751, 0.825, 0.6644], ["Mg", 0.1173, 0.9375, 0.8227], ["O", 0.837, 0.6766, 0.6641], ["O", 0.9759, 0.4905, 0.963], ["O", 0.9661, 0.4825, 0.6664], ["Hf", 0.3374, 0.5132, 0.6935], ["O", 0.8142, 0.6408, 0.9617], ["N", 0.678, 0.8299, 0.9595], ["N", 0.1686, 0.349, 0.6694], ["O", 0.3342, 0.1703, 0.6654], ["Hf", 0.7855, 0.4269, 0.9297], ["O", 0.328, 0.0414, 0.8315], ["O", 0.9922, 0.1099, 0.9015], ["O", 0.0965, 0.1441, 0.7258], ["O", 0.838, 0.1704, 0.9633], ["O", 0.2705, 0.5873, 0.7296], ["Hf", 0.6852, 0.6723, 0.9319], ["O", 0.5353, 0.6432, 0.7878], ["Hf", 0.419, 0.243, 0.8193], ["O", 0.3819, 0.3712, 0.7239], ["O", 0.1741, 0.3555, 0.9623], ["Hf", 0.3475, 0.3667, 0.9361], ["Hf", 0.3274, 0.8398, 0.9352], ["O", 0.0853, 0.0967, 0.8424], ["Hf", 0.388, 0.9011, 0.8503], ["N", 0.1788, 0.8723, 0.957], ["Hf", 0.6847, 0.6554, 0.6929], ["Hf", 0.9656, 0.7326, 0.7607], ["Hf", 0.1391, 0.0129, 0.9308], ["Hf", 0.151, 0.9873, 0.694], ["O", 0.6883, 0.4923, 0.7143], ["O", 0.5838, 0.5899, 0.8426], ["O", 0.433, 0.1836, 0.7749], ["Hf", 0.748, 0.2029, 0.8788], ["O", 0.3732, 0.9208, 0.8938], ["O", 0.6909, 0.043, 0.9052], ["O", 0.2317, 0.4244, 0.9062], ["O", 0.9651, 0.3419, 0.7222], ["O", 0.6627, 0.3363, 0.6653], ["Hf", 0.8908, 0.9539, 0.8649], ["Hf", 0.9201, 0.9921, 0.7522], ["O", 0.8214, 0.1558, 0.6654], ["O", 0.3531, 0.6967, 0.8408], ["Hf", 0.135, 0.5915, 0.8236], ["O", 0.8042, 0.0214, 0.718], ["N", 0.509, 0.5002, 0.6692], ["Hf", 0.8114, 0.0137, 0.9345], ["O", 0.1614, 0.7808, 0.8427], ["O", 0.486, 0.981, 0.9617], ["O", 0.4768, 0.9099, 0.7286], ["O", 0.9139, 0.7922, 0.842], ["Hf", 0.45, 0.7351, 0.7601], ["O", 0.7706, 0.8393, 0.9019], ["Hf", 0.6093, 0.9294, 0.6949], ["O", 0.272, 0.5836, 0.7871], ["O", 0.9425, 0.5191, 0.8464], ["O", 0.9951, 0.4094, 0.7943], ["Hf", 0.4942, 0.2949, 0.6978]]}, "structure_after_r2scan": {"lattice_angstrom": [[9.228, 5.328, 0.0], [-9.228, 5.328, 0.0], [0.0, 0.0, 43.636]], "sites_fractional": [["Si", 0.997, 0.4967, 0.6294], ["Si", 0.1697, 0.8342, 0.6285], ["Si", 0.0042, 0.0034, 0.628], ["Si", 0.1698, 0.3357, 0.6293], ["Si", 0.3393, 0.667, 0.6289], ["Si", 0.3358, 0.1665, 0.6272], ["Si", 0.504, 0.4981, 0.6287], ["Si", 0.6698, 0.8297, 0.6264], ["Si", 0.5043, 0.9988, 0.6279], ["Si", 0.6691, 0.3333, 0.6272], ["Si", 0.8381, 0.6683, 0.6269], ["Si", 0.8321, 0.1649, 0.6275], ["C", 0.1682, 0.665, 0.6158], ["C", 0.3368, 0.9995, 0.6139], ["C", 0.1697, 0.1687, 0.6138], ["C", 0.3368, 0.4997, 0.6141], ["C", 0.5033, 0.8325, 0.6133], ["C", 0.502, 0.3323, 0.6136], ["C", 0.6689, 0.6642, 0.6129], ["C", 0.8358, 0.9997, 0.6138], ["C", 0.6684, 0.1669, 0.6133], ["C", 0.8351, 0.5003, 0.6132], ["C", 0.0041, 0.8363, 0.6137], ["C", 0.0009, 0.3323, 0.6144], ["Si", 0.1667, 0.6661, 0.5713], ["Si", 0.334, 0.9998, 0.5705], ["Si", 0.1671, 0.1672, 0.5705], ["Si", 0.3339, 0.4997, 0.5708], ["Si", 0.5002, 0.8328, 0.5703], ["Si", 0.5002, 0.3333, 0.5703], ["Si", 0.6664, 0.6656, 0.57], ["Si", 0.834, 0.0, 0.5703], ["Si", 0.667, 0.1667, 0.5702], ["Si", 0.8336, 0.4999, 0.5703], ["Si", 0.0008, 0.8342, 0.5704], ["Si", 0.0002, 0.3333, 0.5708], ["C", 0.1667, 0.5, 0.556], ["C", 0.3333, 0.8333, 0.556], ["C", 0.1667, 1.0, 0.556], ["C", 0.3333, 0.3333, 0.556], ["C", 0.5, 0.6667, 0.556], ["C", 0.5, 0.1667, 0.556], ["C", 0.6667, 0.5, 0.556], ["C", 0.8333, 0.8333, 0.556], ["C", 0.6667, 1.0, 0.556], ["C", 0.8333, 0.3333, 0.556], ["C", 0.0, 0.6667, 0.556], ["C", 0.0, 0.1667, 0.556], ["Si", 0.1667, 0.5, 0.5126], ["Si", 0.3333, 0.8333, 0.5126], ["Si", 0.1667, 1.0, 0.5126], ["Si", 0.3333, 0.3333, 0.5126], ["Si", 0.5, 0.6667, 0.5126], ["Si", 0.5, 0.1667, 0.5126], ["Si", 0.6667, 0.5, 0.5126], ["Si", 0.8333, 0.8333, 0.5126], ["Si", 0.6667, 1.0, 0.5126], ["Si", 0.8333, 0.3333, 0.5126], ["Si", 0.0, 0.6667, 0.5126], ["Si", 0.0, 0.1667, 0.5126], ["C", 0.1667, 0.6667, 0.4982], ["C", 0.3333, 0.0, 0.4982], ["C", 0.1667, 0.1667, 0.4982], ["C", 0.3333, 0.5, 0.4982], ["C", 0.5, 0.8333, 0.4982], ["C", 0.5, 0.3333, 0.4982], ["C", 0.6667, 0.6667, 0.4982], ["C", 0.8333, 0.0, 0.4982], ["C", 0.6667, 0.1667, 0.4982], ["C", 0.8333, 0.5, 0.4982], ["C", 0.0, 0.8333, 0.4982], ["C", 0.0, 0.3333, 0.4982], ["Si", 0.1667, 0.6667, 0.4549], ["Si", 0.3333, 0.0, 0.4549], ["Si", 0.1667, 0.1667, 0.4549], ["Si", 0.3333, 0.5, 0.4549], ["Si", 0.5, 0.8333, 0.4549], ["Si", 0.5, 0.3333, 0.4549], ["Si", 0.6667, 0.6667, 0.4549], ["Si", 0.8333, 0.0, 0.4549], ["Si", 0.6667, 0.1667, 0.4549], ["Si", 0.8333, 0.5, 0.4549], ["Si", 0.0, 0.8333, 0.4549], ["Si", 0.0, 0.3333, 0.4549], ["C", 1.0, 0.5, 0.4406], ["C", 0.1667, 0.8333, 0.4406], ["C", 0.0, 0.0, 0.4406], ["C", 0.1667, 0.3333, 0.4406], ["C", 0.3333, 0.6667, 0.4406], ["C", 0.3333, 0.1667, 0.4406], ["C", 0.5, 0.5, 0.4406], ["C", 0.6667, 0.8333, 0.4406], ["C", 0.5, 1.0, 0.4406], ["C", 0.6667, 0.3333, 0.4406], ["C", 0.8333, 0.6667, 0.4406], ["C", 0.8333, 0.1667, 0.4406], ["Si", 1.0, 0.5, 0.3972], ["Si", 0.1667, 0.8333, 0.3972], ["Si", 0.0, 0.0, 0.3972], ["Si", 0.1667, 0.3333, 0.3972], ["Si", 0.3333, 0.6667, 0.3972], ["Si", 0.3333, 0.1667, 0.3972], ["Si", 0.5, 0.5, 0.3972], ["Si", 0.6667, 0.8333, 0.3972], ["Si", 0.5, 1.0, 0.3972], ["Si", 0.6667, 0.3333, 0.3972], ["Si", 0.8333, 0.6667, 0.3972], ["Si", 0.8333, 0.1667, 0.3972], ["C", 0.1667, 0.6667, 0.3828], ["C", 0.3333, 0.0, 0.3828], ["C", 0.1667, 0.1667, 0.3828], ["C", 0.3333, 0.5, 0.3828], ["C", 0.5, 0.8333, 0.3828], ["C", 0.5, 0.3333, 0.3828], ["C", 0.6667, 0.6667, 0.3828], ["C", 0.8333, 0.0, 0.3828], ["C", 0.6667, 0.1667, 0.3828], ["C", 0.8333, 0.5, 0.3828], ["C", 0.0, 0.8333, 0.3828], ["C", 0.0, 0.3333, 0.3828], ["H", 0.1667, 0.6667, 0.3582], ["H", 0.3333, 0.0, 0.3582], ["H", 0.1667, 0.1667, 0.3582], ["H", 0.3333, 0.5, 0.3582], ["H", 0.5, 0.8333, 0.3582], ["H", 0.5, 0.3333, 0.3582], ["H", 0.6667, 0.6667, 0.3582], ["H", 0.8333, 0.0, 0.3582], ["H", 0.6667, 0.1667, 0.3582], ["H", 0.8333, 0.5, 0.3582], ["H", 0.0, 0.8333, 0.3582], ["H", 0.0, 0.3333, 0.3582], ["Si", 0.9936, 0.4985, 0.0009], ["Si", 0.1658, 0.8406, 0.9971], ["Si", 0.995, 0.0001, 0.0], ["Si", 0.1645, 0.3351, 0.0008], ["Si", 0.3273, 0.6641, 0.9989], ["Si", 0.3299, 0.1691, 0.0004], ["Si", 0.5008, 0.5032, 0.0026], ["Si", 0.6652, 0.8314, 0.9985], ["Si", 0.4976, 0.9979, 0.9993], ["Si", 0.6608, 0.331, 0.0012], ["Si", 0.8289, 0.6615, 0.0001], ["Si", 0.831, 0.1669, 0.0004], ["C", 0.163, 0.6693, 0.0128], ["C", 0.3324, 0.0027, 0.0137], ["C", 0.1621, 0.1665, 0.0143], ["C", 0.3311, 0.5012, 0.0146], ["C", 0.4964, 0.8298, 0.0133], ["C", 0.4959, 0.3334, 0.0152], ["C", 0.6671, 0.6679, 0.0152], ["C", 0.8303, 0.9996, 0.0144], ["C", 0.6634, 0.1647, 0.0142], ["C", 0.8294, 0.4978, 0.0153], ["C", 0.9968, 0.8329, 0.0128], ["C", 0.9984, 0.3342, 0.0146], ["Si", 0.1663, 0.6679, 0.057], ["Si", 0.3331, 0.0003, 0.0572], ["Si", 0.1655, 0.1665, 0.0577], ["Si", 0.3329, 0.5007, 0.0579], ["Si", 0.4993, 0.8322, 0.057], ["Si", 0.4992, 0.3329, 0.0581], ["Si", 0.6672, 0.6673, 0.0579], ["Si", 0.8326, 0.9995, 0.0575], ["Si", 0.6658, 0.1658, 0.0575], ["Si", 0.8327, 0.4997, 0.058], ["Si", 0.9996, 0.8331, 0.057], ["Si", 0.9997, 0.3332, 0.0578], ["C", 0.1667, 0.5, 0.072], ["C", 0.3333, 0.8333, 0.072], ["C", 0.1667, 1.0, 0.072], ["C", 0.3333, 0.3333, 0.072], ["C", 0.5, 0.6667, 0.072], ["C", 0.5, 0.1667, 0.072], ["C", 0.6667, 0.5, 0.072], ["C", 0.8333, 0.8333, 0.072], ["C", 0.6667, 1.0, 0.072], ["C", 0.8333, 0.3333, 0.072], ["C", 0.0, 0.6667, 0.072], ["C", 0.0, 0.1667, 0.072], ["Si", 0.1667, 0.5, 0.1154], ["Si", 0.3333, 0.8333, 0.1154], ["Si", 0.1667, 1.0, 0.1154], ["Si", 0.3333, 0.3333, 0.1154], ["Si", 0.5, 0.6667, 0.1154], ["Si", 0.5, 0.1667, 0.1154], ["Si", 0.6667, 0.5, 0.1154], ["Si", 0.8333, 0.8333, 0.1154], ["Si", 0.6667, 1.0, 0.1154], ["Si", 0.8333, 0.3333, 0.1154], ["Si", 0.0, 0.6667, 0.1154], ["Si", 0.0, 0.1667, 0.1154], ["C", 0.1667, 0.6667, 0.1299], ["C", 0.3333, 0.0, 0.1299], ["C", 0.1667, 0.1667, 0.1299], ["C", 0.3333, 0.5, 0.1299], ["C", 0.5, 0.8333, 0.1299], ["C", 0.5, 0.3333, 0.1299], ["C", 0.6667, 0.6667, 0.1299], ["C", 0.8333, 0.0, 0.1299], ["C", 0.6667, 0.1667, 0.1299], ["C", 0.8333, 0.5, 0.1299], ["C", 0.0, 0.8333, 0.1299], ["C", 0.0, 0.3333, 0.1299], ["Si", 0.1667, 0.6667, 0.1731], ["Si", 0.3333, 0.0, 0.1731], ["Si", 0.1667, 0.1667, 0.1731], ["Si", 0.3333, 0.5, 0.1731], ["Si", 0.5, 0.8333, 0.1731], ["Si", 0.5, 0.3333, 0.1731], ["Si", 0.6667, 0.6667, 0.1731], ["Si", 0.8333, 0.0, 0.1731], ["Si", 0.6667, 0.1667, 0.1731], ["Si", 0.8333, 0.5, 0.1731], ["Si", 0.0, 0.8333, 0.1731], ["Si", 0.0, 0.3333, 0.1731], ["C", 1.0, 0.5, 0.1874], ["C", 0.1667, 0.8333, 0.1874], ["C", 0.0, 0.0, 0.1874], ["C", 0.1667, 0.3333, 0.1874], ["C", 0.3333, 0.6667, 0.1874], ["C", 0.3333, 0.1667, 0.1874], ["C", 0.5, 0.5, 0.1874], ["C", 0.6667, 0.8333, 0.1874], ["C", 0.5, 1.0, 0.1874], ["C", 0.6667, 0.3333, 0.1874], ["C", 0.8333, 0.6667, 0.1874], ["C", 0.8333, 0.1667, 0.1874], ["Si", 1.0, 0.5, 0.2308], ["Si", 0.1667, 0.8333, 0.2308], ["Si", 0.0, 0.0, 0.2308], ["Si", 0.1667, 0.3333, 0.2308], ["Si", 0.3333, 0.6667, 0.2308], ["Si", 0.3333, 0.1667, 0.2308], ["Si", 0.5, 0.5, 0.2308], ["Si", 0.6667, 0.8333, 0.2308], ["Si", 0.5, 1.0, 0.2308], ["Si", 0.6667, 0.3333, 0.2308], ["Si", 0.8333, 0.6667, 0.2308], ["Si", 0.8333, 0.1667, 0.2308], ["C", 0.1667, 0.6667, 0.2453], ["C", 0.3333, 0.0, 0.2453], ["C", 0.1667, 0.1667, 0.2453], ["C", 0.3333, 0.5, 0.2453], ["C", 0.5, 0.8333, 0.2453], ["C", 0.5, 0.3333, 0.2453], ["C", 0.6667, 0.6667, 0.2453], ["C", 0.8333, 0.0, 0.2453], ["C", 0.6667, 0.1667, 0.2453], ["C", 0.8333, 0.5, 0.2453], ["C", 0.0, 0.8333, 0.2453], ["C", 0.0, 0.3333, 0.2453], ["H", 0.1667, 0.6667, 0.2698], ["H", 0.3333, 0.0, 0.2698], ["H", 0.1667, 0.1667, 0.2698], ["H", 0.3333, 0.5, 0.2698], ["H", 0.5, 0.8333, 0.2698], ["H", 0.5, 0.3333, 0.2698], ["H", 0.6667, 0.6667, 0.2698], ["H", 0.8333, 0.0, 0.2698], ["H", 0.6667, 0.1667, 0.2698], ["H", 0.8333, 0.5, 0.2698], ["H", 0.0, 0.8333, 0.2698], ["H", 0.0, 0.3333, 0.2698], ["O", 0.9961, 0.0068, 0.9613], ["O", 0.8737, 0.2011, 0.8416], ["Hf", 0.003, 0.6777, 0.8773], ["O", 0.1836, 0.4068, 0.8408], ["O", 0.922, 0.3536, 0.9085], ["O", 0.518, 0.501, 0.9085], ["Hf", 0.0961, 0.5057, 0.7537], ["O", 0.6449, 0.3438, 0.8356], ["Hf", 0.1107, 0.4725, 0.9303], ["O", 0.995, 0.847, 0.7215], ["O", 0.3589, 0.6655, 0.6662], ["O", 0.5056, 0.5108, 0.9649], ["O", 0.8171, 0.7887, 0.7675], ["Hf", 0.9928, 0.1944, 0.6935], ["O", 0.9093, 0.0964, 0.7849], ["O", 0.3406, 0.0916, 0.7205], ["O", 0.5186, 0.9938, 0.6649], ["O", 0.7616, 0.8885, 0.8319], ["N", 0.3249, 0.3191, 0.7945], ["N", 0.6403, 0.2912, 0.8993], ["O", 0.3037, 0.6528, 0.96], ["O", 0.2812, 0.1916, 0.9063], ["O", 0.6519, 0.3311, 0.9644], ["Hf", 0.2818, 0.1953, 0.7564], ["Hf", 0.7431, 0.7015, 0.8108], ["O", 0.1402, 0.6502, 0.9084], ["N", 0.5378, 0.9129, 0.7851], ["N", 0.805, 0.5831, 0.9006], ["O", 0.711, 0.2049, 0.7854], ["O", 0.6443, 0.218, 0.7186], ["Hf", 0.3939, 0.5105, 0.8202], ["O", 0.8327, 0.5839, 0.7925], ["O", 0.567, 0.714, 0.7181], ["Hf", 0.1844, 0.2564, 0.873], ["O", 0.9607, 0.565, 0.7327], ["O", 0.3156, 0.1818, 0.9627], ["O", 0.1278, 0.6911, 0.7798], ["O", 0.0178, 0.0234, 0.6665], ["O", 0.1705, 0.8497, 0.6658], ["Hf", 0.832, 0.4043, 0.7013], ["Mg", 0.821, 0.3978, 0.8096], ["O", 0.5946, 0.0503, 0.8461], ["O", 0.1072, 0.9766, 0.7761], ["O", 0.0594, 0.8844, 0.8935], ["Hf", 0.5507, 0.0818, 0.7566], ["O", 0.3872, 0.3323, 0.8547], ["Hf", 0.6156, 0.4392, 0.8757], ["Mg", 0.0393, 0.2494, 0.8134], ["Hf", 0.7186, 0.042, 0.8107], ["O", 0.6756, 0.8191, 0.6643], ["Mg", 0.1273, 0.9385, 0.8226], ["O", 0.8406, 0.6755, 0.6641], ["O", 0.9799, 0.4854, 0.9631], ["O", 0.9702, 0.4801, 0.6664], ["Hf", 0.3396, 0.5032, 0.6929], ["O", 0.8172, 0.6389, 0.9623], ["N", 0.6792, 0.8277, 0.9595], ["N", 0.17, 0.3418, 0.6692], ["O", 0.3359, 0.1652, 0.6653], ["Hf", 0.7901, 0.4192, 0.9306], ["O", 0.3331, 0.0409, 0.8347], ["O", 0.0033, 0.0992, 0.902], ["O", 0.104, 0.1382, 0.7255], ["O", 0.8367, 0.1663, 0.9632], ["O", 0.2786, 0.5781, 0.7293], ["Hf", 0.6849, 0.6656, 0.9335], ["O", 0.5504, 0.6426, 0.7876], ["Hf", 0.4425, 0.236, 0.8194], ["O", 0.3853, 0.36, 0.7234], ["O", 0.1774, 0.352, 0.9625], ["Hf", 0.3512, 0.3611, 0.9363], ["Hf", 0.3277, 0.8332, 0.9364], ["O", 0.0789, 0.0913, 0.8425], ["Hf", 0.3893, 0.8922, 0.8519], ["N", 0.1784, 0.8681, 0.9573], ["Hf", 0.6875, 0.647, 0.6928], ["Hf", 0.9743, 0.723, 0.7605], ["Hf", 0.1411, 0.01, 0.9308], ["Hf", 0.1576, 0.9839, 0.6935], ["O", 0.6925, 0.4837, 0.7138], ["O", 0.5947, 0.5757, 0.8411], ["O", 0.4321, 0.1555, 0.7761], ["Hf", 0.7462, 0.2036, 0.8764], ["O", 0.377, 0.9144, 0.8952], ["O", 0.7092, 0.0449, 0.9022], ["O", 0.2331, 0.4132, 0.9061], ["O", 0.9725, 0.3354, 0.7218], ["O", 0.666, 0.3306, 0.665], ["Hf", 0.9037, 0.9314, 0.8678], ["Hf", 0.9294, 0.9866, 0.7519], ["O", 0.8243, 0.1525, 0.6658], ["O", 0.3602, 0.6918, 0.841], ["Hf", 0.1505, 0.5902, 0.8226], ["O", 0.8095, 0.0135, 0.7183], ["N", 0.5122, 0.4936, 0.669], ["Hf", 0.8153, 0.0119, 0.9342], ["O", 0.1683, 0.7762, 0.8418], ["O", 0.4864, 0.9777, 0.9621], ["O", 0.4814, 0.8996, 0.728], ["O", 0.9239, 0.7793, 0.8424], ["Hf", 0.4597, 0.7267, 0.7593], ["O", 0.7745, 0.8313, 0.9039], ["Hf", 0.6153, 0.9273, 0.6944], ["O", 0.2838, 0.5746, 0.7866], ["O", 0.9606, 0.5128, 0.8472], ["O", 0.009, 0.4078, 0.7933], ["Hf", 0.4982, 0.2866, 0.6974]]}, "definitions": "The barrier for holes is the channel's valence edge less the insulator's, and that for electrons is the insulator's conduction edge less the channel's. By our own rule, the glass's valence edge passes over one filled level for every 20 anions, which in oxides usually puts it 0.2 to 0.7 eV under the highest, and with nitrogen can put it further. Its conduction edge passes over up to as many empty levels that are spread over fewer than ten atoms.", "run_times": ["r²SCAN and HSE06 on the channel's crystal (8 atoms): 8 s on 16 vCPUs (Intel Xeon).", "melt, quench and vibrations of the glass with PET-MAD, 6 runs (104 atoms): 2,683 to 4,597 s each on 4 vCPUs (AMD EPYC).", "r²SCAN relaxation of the glass in the DFT code, 6 runs (104 atoms): 285 to 1,896 s each on 16 vCPUs (Intel Xeon).", "levels of the glass in the DFT code, once with HSE06 and twice with dielectric-dependent PBE0, 6 runs (104 atoms): 720 to 945 s each on 16 vCPUs (Intel Xeon).", "melt and quench of the insulator on the channel with PET-MAD, 10 runs (275 atoms): 876 to 2,430 s each on 16 vCPUs (AMD EPYC, Intel Xeon).", "r²SCAN relaxation of the stack in the DFT code, 10 runs (371 atoms): 260 to 556 s each on 16 vCPUs (Intel Xeon)."]}